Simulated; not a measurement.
{"formula": "GaPH4Cl4", "space_group": "I4_1/a", "property": "spin–orbit splittings at the band edges", "method": {"name": "r²SCAN with spin–orbit coupling", "program": "dft", "known_error": "In our tests on 11 semiconductors with no atom heavier than tellurium, r²SCAN's split-off energies were typically 5% under the measured ones (in Carrier and Wei, arXiv:cond-mat/0403409), while its gaps are usually too narrow, and its spin splittings have had only one test against measurement (Sakano et al., arXiv:1205.3005)."}, "notes": ["The bands, and so the gap, were made self-consistent with spin–orbit coupling, with no atom moved.", "The crystal has an inversion, which with time reversal keeps every level twofold, so no band's spins are split.", "Coordinates of k are in the reciprocal axes of the conventional cell.", "The remaining notes are on the crystal's structure and ground state.", "In a crystal of molecules, the gap in r²SCAN+rVV10 was typically 35 to 45% narrower than by G₀W₀ in our tests."], "caution": "The crystal's structure or ground state is in some doubt; see the notes after the results.", "values": {"r²SCAN_gap_without_the_coupling_eV": 5.03, "r²SCAN_gap_with_the_coupling_eV": 5.02, "valence_top_at": "near k = (0, 0, 0.8)", "conduction_bottom_at": "Γ", "valence_spin_splitting_meV": 0, "valence_spin_splitting_coefficient_α_eV_Å": 0, "conduction_spin_splitting_meV": 0, "conduction_spin_splitting_coefficient_α_eV_Å": 0}, "structure": {"origin_choice": 2, "cell": {"a": 6.533, "c": 18.541}, "sites": [["Ga", "4a", 0, 0.25, 0.125], ["P", "4b", 0, 0.25, 0.625], ["H", "16f", 0.0981, 0.1072, 0.6689], ["Cl", "16f", 0.1177, 0.4929, 0.1946]], "relaxed_in": "r²SCAN+rVV10", "starting_structure": "a calculated one, made by putting other elements into a structure from the Materials Project or the Crystallography Open Database and relaxing it with the learned potential PET-OMat"}, "ground_state": {"method": "r²SCAN+rVV10", "program": "dft", "energy_above_hull_meV_per_atom": 9, "magnetic_order": "none"}, "notes_on_the_results": {"notes": ["Without the coupling, neither edge is a threefold level that lies clear of the other bands, so no split-off energy is given.", "The remaining notes are on the crystal's structure and ground state.", "The crystal's relaxation moved far from the starting structure.", "The crystal lies 9 meV per atom above another structure of this formula, one from our own calculations in space group P2_1/m."]}, "run_times": {"this_property": ["r²SCAN single point, 2 runs (20 atoms): 15 s (32 k-points) and 15 s (100 k-points) on 4 vCPUs (Intel Xeon).", "r²SCAN single point with band energies (20 atoms, 32 k-points, bands at 49 k-points): 14 s on 16 vCPUs (Intel Xeon).", "r²SCAN single point with band energies (20 atoms, 32 k-points, bands at 12 k-points): 22 s on 4 vCPUs (Intel Xeon).", "r²SCAN+SOC single point with band energies (20 atoms, 32 k-points, with a search for the band edges over many further k-points): 24 s on 16 vCPUs (Intel Xeon).", "Together these used 14 vCPU-minutes."]}}